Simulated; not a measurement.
{"material": "amorphous SiO₂/largely crystalline HfO₂ with an oxide layer of 50% Ca and 50% Pb", "family": "dipole layers between amorphous silica and largely crystalline hafnia", "design": {"dopant": "Ca", "codopant": "Pb", "share": 50}, "added_cations_1e14_per_cm2": {"Ca": 3.63, "Pb": 3.63}, "method": "Learned potentials made this structure. NEP89 quenched the two films, and PET-MAD relaxed them, and then, with every mass set to 25 u, melted the middle of the stack at 5000 K, held it at 3200 K for 4.5 ps, cooled it to 1400 K in 9 ps and then to 100 K, and relaxed it. r²SCAN at 500 eV (PAW, Γ point, dipole correction) then relaxed it for up to 12 steps, towards 0.12 eV/Å. Atoms tagged 0 stayed where the potentials put them, and those tagged 2 moved as one body. The undoped stacks' and crystalline oxides' values were calculated beforehand in the DFT code, with the same PAW files. A threshold shift is the vacuum step of a blank, which is the same stack with a layer of HfO₂, less this stack's.", "check_against_measurements": "This method missed its check: for six elements, differences between mean shifts were 0.32 V off, where 0.25 was allowed and predicting no change gives 0.44. That supports a large change's direction, and not its size. The other quantities are unchecked. No measured shift was compared for Ca. No measured shift was compared for Pb.", "limits": "There is no silicon channel, gate metal or fixed charge, and the layer was put at the interface by hand. The potentials have no explicit long-range electrostatics. PET-MAD's energies favour large dipoles more than r²SCAN's do, so it probably exaggerates differences between layers. The slab's free faces can set its gap. The melt's height is fixed by an assumed volume for each oxide, which the added thickness mostly repeats.", "note": "This is one small glass. Its step scatters from glass to glass by 0.6 to 1.2 V, depending on the layer, so only the mean of many is a prediction. A state's shares are as the DFT code divides it among the atoms, and another division would give other shares.", "zero_of_the_shifts": "The blank only adds HfO₂ to HfO₂, which should shift nothing, yet its vacuum step lies 0.26 ± 0.05 V from that of the stack with no layer, for an unknown cause. So the zero of these shifts is unsure by about that much, and those from the blank were mostly more negative than the measured ones.", "threshold_shift_of_all_cells_V": {"mean": -0.841, "standard_error": 0.073, "cells": 128, "mean_from_the_stack_with_no_layer": -0.576}, "r2SCAN": {"vacuum_step_hafnia_less_silica_eV": -0.981, "slab_gap_eV": 3.979, "highest_filled_state_shares": {"Si": 0.0, "O": 0.93, "Hf": 0.04, "Pb": 0.03, "Ca": 0.0}, "lowest_empty_state_shares": {"Si": 0.01, "O": 0.41, "Hf": 0.12, "Pb": 0.43, "Ca": 0.03}, "threshold_shift_V": -0.797, "largest_force_left_eV_per_angstrom": 0.147, "dopants": {"Ca": {"effective_coordination_number": 4.82, "oxygen_bond_angstrom": 2.301, "share_of_its_oxygens_on_Si": 0.56, "share_of_its_oxygens_on_Hf": 0.56}, "Pb": {"effective_coordination_number": 3.62, "oxygen_bond_angstrom": 2.415, "share_of_its_oxygens_on_Si": 0.31, "share_of_its_oxygens_on_Hf": 0.75}}, "Si_O_Si_bridges": 42, "oxygens_on_one_Si": 12, "O_O_bonds": 0}, "structure_from_the_learned_potentials": {"cell_angstrom": [10.5, 10.5, 29.0], "elements": "Si O O Si O O O O O O O O O O Si O O O O Si O Si O Si O O O Si O O Si O Si Si O O O O O Si O O Si Si Si Si Si O O O O O O Si Si O O O Si Si Si Si O O O O O O Si Si O O O O O Hf O O Hf Hf O O O Hf Hf O Hf O Hf O O Hf O O O O O O O O O O Hf Hf O Hf O Hf Hf Hf O O Hf O O O O O O O O Hf O O O O O O Hf O O Hf O Hf Hf O Hf O Hf Hf Hf O O O O Pb Ca O Ca Pb Pb O Pb O O O Ca O Ca O", "tags": "0110000011001011011111110101001001100110111010111110011011000011000001101222211212122212221112222212212111211111211122111211212112221111222121221111111111111111", "positions_angstrom": [[5.218, 5.362, 8.06], [1.167, 6.421, 11.628], [7.913, 3.819, 9.098], [4.324, 3.213, 6.171], [1.137, 1.319, 5.986], [6.629, 0.207, 6.189], [0.399, 10.289, 8.141], [4.559, 6.758, 7.501], [1.387, 4.002, 10.416], [9.092, 3.56, 15.136], [2.836, 3.386, 5.529], [2.194, 7.564, 6.716], [0.827, 8.572, 10.165], [7.838, 1.337, 8.306], [1.225, 2.749, 9.379], [7.654, 6.672, 9.015], [4.456, 1.588, 6.299], [8.798, 9.034, 9.534], [5.961, 4.315, 12.034], [8.368, 1.182, 12.334], [5.304, 5.266, 9.65], [4.704, 9.578, 9.403], [4.248, 10.468, 10.687], [3.565, 1.465, 10.887], [0.028, 6.51, 5.568], [9.339, 5.413, 10.433], [10.154, 7.907, 7.722], [0.948, 8.042, 11.721], [5.563, 3.87, 5.294], [4.366, 4.037, 7.593], [9.415, 4.906, 16.048], [4.326, 9.26, 6.348], [7.028, 4.199, 5.996], [8.629, 5.313, 8.998], [9.979, 8.375, 12.425], [3.38, 8.829, 8.713], [7.637, 2.713, 6.205], [6.012, 8.641, 9.709], [3.361, 1.459, 12.487], [1.472, 2.885, 6.265], [3.497, 5.09, 11.46], [9.844, 1.096, 12.827], [7.538, 8.038, 9.875], [0.607, 7.782, 6.398], [1.887, 4.992, 11.64], [0.201, 0.11, 6.519], [8.401, 8.697, 12.597], [4.472, 2.771, 10.503], [1.636, 4.277, 13.084], [6.601, 8.94, 17.244], [7.773, 1.462, 16.007], [1.792, 2.91, 7.857], [9.182, 0.542, 6.208], [4.83, 4.348, 10.902], [8.51, 2.345, 9.398], [9.522, 5.233, 7.618], [7.78, 10.158, 12.214], [2.114, 1.573, 10.132], [10.381, 8.952, 8.954], [7.81, 1.194, 6.704], [5.103, 0.162, 6.741], [3.623, 8.076, 7.287], [10.15, 2.355, 9.315], [8.087, 1.913, 10.901], [5.194, 0.178, 8.348], [0.514, 9.245, 5.684], [6.644, 5.122, 7.291], [0.252, 3.848, 5.792], [9.777, 5.136, 6.03], [7.717, 2.69, 14.988], [8.195, 5.893, 15.96], [8.309, 4.967, 5.309], [1.017, 0.916, 17.343], [5.599, 8.424, 21.881], [5.6, 5.705, 21.696], [2.102, 6.959, 23.278], [2.101, 5.706, 21.696], [0.443, 9.539, 20.006], [8.191, 0.976, 19.691], [5.597, 1.704, 23.27], [4.653, 0.76, 15.015], [3.847, 0.411, 23.634], [3.448, 9.379, 20.023], [7.348, 9.542, 22.167], [0.349, 4.296, 22.184], [2.096, 3.179, 21.888], [0.292, 2.628, 18.094], [7.346, 2.851, 23.704], [9.096, 1.704, 23.272], [9.099, 3.182, 21.891], [6.44, 3.68, 15.105], [2.249, 0.305, 19.053], [9.545, 4.455, 17.629], [7.348, 8.105, 23.7], [2.092, 0.455, 21.683], [9.103, 5.71, 21.702], [9.096, 0.457, 21.683], [2.101, 8.426, 21.88], [7.579, 9.454, 20.008], [0.347, 2.85, 23.705], [5.597, 0.453, 21.682], [9.4, 8.373, 16.825], [3.849, 4.294, 22.177], [1.923, 7.883, 19.679], [7.408, 4.428, 20.047], [5.778, 3.544, 19.389], [3.85, 8.107, 23.699], [2.281, 4.513, 19.247], [5.028, 5.005, 15.914], [7.48, 7.721, 15.923], [3.195, 5.852, 15.606], [3.683, 0.876, 17.768], [5.6, 6.958, 23.279], [0.298, 5.482, 15.49], [3.947, 3.873, 20.092], [6.466, 1.741, 18.989], [7.346, 0.409, 23.639], [3.852, 5.662, 23.651], [9.312, 2.5, 19.345], [0.03, 7.041, 19.353], [3.794, 3.356, 15.297], [3.85, 9.542, 22.163], [9.027, 0.11, 18.18], [2.249, 10.031, 15.139], [7.35, 5.662, 23.657], [5.372, 4.535, 17.784], [9.1, 8.428, 21.889], [2.872, 6.343, 18.929], [9.264, 8.627, 18.822], [5.599, 3.178, 21.885], [0.357, 5.663, 23.66], [2.096, 1.704, 23.271], [1.768, 3.965, 17.393], [2.891, 1.218, 15.92], [1.95, 4.333, 15.179], [2.138, 8.712, 12.489], [0.351, 9.544, 22.165], [0.344, 0.409, 23.64], [9.102, 6.961, 23.285], [9.153, 5.428, 19.475], [7.349, 4.296, 22.182], [1.704, 2.244, 19.406], [3.847, 2.852, 23.7], [0.354, 8.107, 23.698], [7.638, 7.68, 11.507], [9.777, 0.069, 15.897], [5.908, 0.544, 16.955], [1.39, 2.358, 15.1], [1.204, 2.027, 12.89], [1.656, 7.932, 15.952], [5.875, 7.925, 19.164], [7.493, 2.084, 13.433], [8.103, 5.242, 12.247], [5.775, 6.779, 15.529], [7.943, 8.395, 14.107], [0.426, 4.496, 20.009], [3.72, 9.791, 13.43], [8.013, 6.976, 18.895], [5.101, 2.53, 13.599], [1.923, 8.91, 17.994]]}, "structure_after_r2SCAN": {"cell_angstrom": [10.5, 10.5, 29.0], "elements": "Si O O Si O O O O O O O O O O Si O O O O Si O Si O Si O O O Si O O Si O Si Si O O O O O Si O O Si Si Si Si Si O O O O O O Si Si O O O Si Si Si Si O O O O O O Si Si O O O O O Hf O O Hf Hf O O O Hf Hf O Hf O Hf O O Hf O O O O O O O O O O Hf Hf O Hf O Hf Hf Hf O O Hf O O O O O O O O Hf O O O O O O Hf O O Hf O Hf Hf O Hf O Hf Hf Hf O O O O Pb Ca O Ca Pb Pb O Pb O O O Ca O Ca O", "tags": "0110000011001011011111110101001001100110111010111110011011000011000001101222211212122212221112222212212111211111211122111211212112221111222121221111111111111111", "positions_angstrom": [[5.218, 5.362, 8.06], [1.209, 6.328, 11.647], [7.906, 3.846, 9.069], [4.324, 3.213, 6.171], [1.137, 1.319, 5.986], [6.629, 0.207, 6.189], [0.399, 10.289, 8.141], [4.559, 6.758, 7.501], [1.423, 3.989, 10.374], [9.259, 3.604, 14.907], [2.836, 3.386, 5.529], [2.194, 7.564, 6.716], [0.866, 8.489, 10.112], [7.838, 1.337, 8.306], [1.225, 2.726, 9.373], [7.667, 6.692, 9.01], [4.456, 1.588, 6.299], [8.812, 9.05, 9.531], [6.02, 4.29, 11.99], [8.539, 1.208, 12.17], [5.31, 5.282, 9.647], [4.708, 9.577, 9.402], [4.254, 10.476, 10.686], [3.56, 1.489, 10.841], [0.028, 6.51, 5.568], [9.354, 5.415, 10.419], [10.154, 7.907, 7.722], [1.045, 7.956, 11.662], [5.563, 3.87, 5.294], [4.366, 4.037, 7.593], [9.632, 4.884, 15.887], [4.326, 9.26, 6.348], [7.028, 4.199, 5.996], [8.632, 5.328, 8.991], [10.101, 8.34, 12.37], [3.38, 8.829, 8.713], [7.637, 2.713, 6.205], [6.021, 8.65, 9.725], [3.386, 1.513, 12.44], [1.472, 2.885, 6.265], [3.534, 5.029, 11.486], [10.072, 1.219, 12.443], [7.553, 8.053, 9.875], [0.607, 7.782, 6.398], [1.922, 4.886, 11.651], [0.201, 0.11, 6.519], [8.543, 8.71, 12.524], [4.516, 2.76, 10.452], [1.7, 4.136, 13.084], [6.773, 8.773, 17.076], [7.984, 1.49, 15.887], [1.792, 2.91, 7.857], [9.182, 0.542, 6.208], [4.863, 4.331, 10.883], [8.515, 2.377, 9.351], [9.522, 5.233, 7.618], [7.981, 10.176, 12.125], [2.15, 1.539, 10.041], [10.381, 8.952, 8.954], [7.81, 1.194, 6.704], [5.103, 0.162, 6.741], [3.623, 8.076, 7.287], [10.146, 2.369, 9.266], [8.036, 1.941, 10.822], [5.194, 0.178, 8.348], [0.514, 9.245, 5.684], [6.644, 5.122, 7.291], [0.252, 3.848, 5.792], [9.777, 5.136, 6.03], [7.909, 2.687, 14.842], [8.362, 5.807, 16.009], [8.309, 4.967, 5.309], [1.362, 0.774, 17.324], [6.052, 8.36, 21.626], [6.053, 5.64, 21.442], [2.555, 6.895, 23.024], [2.554, 5.641, 21.442], [0.884, 9.524, 19.737], [8.582, 0.973, 19.454], [6.05, 1.64, 23.015], [4.881, 0.709, 14.874], [4.3, 0.346, 23.38], [3.897, 9.353, 19.765], [7.801, 9.477, 21.912], [0.802, 4.232, 21.929], [2.549, 3.115, 21.633], [0.858, 2.706, 17.73], [7.798, 2.787, 23.449], [9.549, 1.64, 23.018], [9.551, 3.118, 21.637], [6.604, 3.638, 14.914], [2.614, 0.345, 18.919], [9.922, 4.376, 17.421], [7.801, 8.041, 23.446], [2.545, 0.391, 21.428], [9.556, 5.646, 21.448], [9.548, 0.393, 21.429], [2.554, 8.362, 21.625], [8.008, 9.43, 19.809], [0.799, 2.786, 23.451], [6.05, 0.389, 21.428], [9.729, 8.316, 16.618], [4.301, 4.23, 21.922], [2.388, 7.893, 19.353], [7.892, 4.34, 19.787], [6.219, 3.584, 19.094], [4.303, 8.043, 23.444], [2.712, 4.595, 19.173], [5.285, 5.034, 15.665], [7.729, 7.648, 15.787], [3.473, 5.933, 15.36], [4.063, 0.799, 17.567], [6.052, 6.893, 23.024], [0.449, 5.578, 15.285], [4.426, 3.879, 19.857], [6.873, 1.769, 18.734], [7.798, 0.345, 23.385], [4.305, 5.598, 23.397], [9.898, 2.256, 18.965], [0.506, 6.981, 19.071], [3.915, 3.296, 15.108], [4.302, 9.478, 21.908], [9.204, -0.037, 17.912], [2.262, 10.452, 14.765], [7.803, 5.598, 23.402], [5.764, 4.627, 17.522], [9.553, 8.364, 21.634], [3.496, 6.38, 18.868], [9.646, 8.573, 18.657], [6.052, 3.114, 21.63], [0.81, 5.599, 23.405], [2.548, 1.64, 23.016], [2.182, 4.334, 17.298], [3.219, 1.317, 15.84], [2.162, 4.488, 15.133], [2.257, 8.61, 12.423], [0.803, 9.48, 21.91], [0.797, 0.345, 23.385], [9.555, 6.896, 23.03], [9.602, 5.402, 19.243], [7.801, 4.232, 21.927], [2.331, 2.359, 19.048], [4.299, 2.787, 23.446], [0.806, 8.042, 23.444], [7.695, 7.7, 11.501], [9.968, 0.096, 15.826], [6.204, 0.42, 16.829], [1.392, 2.58, 15.574], [1.323, 1.82, 13.342], [1.759, 8.089, 15.641], [6.172, 7.754, 19.058], [7.699, 2.046, 13.324], [8.152, 5.224, 12.245], [6.1, 6.701, 15.122], [8.148, 8.486, 14.056], [0.808, 4.401, 19.802], [3.821, 9.838, 13.23], [8.424, 6.955, 18.774], [5.297, 2.467, 13.42], [2.394, 8.838, 17.653]]}, "run_times": ["melt and quench of 2 cells with the learned potential PET-MAD, 64 runs (160 atoms): 2,418 to 5,605 s each on 4 vCPUs (AMD EPYC, Intel Xeon).", "r²SCAN relaxation, 128 runs (160 atoms): 101 to 1,026 s each on 16 vCPUs (AMD EPYC, Intel Xeon).", "HSE06 single point, 4 runs (160 atoms): 413 to 654 s each on 16 vCPUs (AMD EPYC)."]}